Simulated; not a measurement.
{"formula": "Cs4Pa3NpS12", "space_group": "Im-3m", "property": "magnetic ordering temperature, exchange couplings and magnons", "method": {"name": "r²SCAN linear response, with a classical Monte Carlo", "program": "The DFT code and UppASD 6.0.2", "known_error": "Our tests had too few crystals with such spins to give its error."}, "notes": ["These values belong to the calculated collinear order, which may well not be the real one, and another order would have others.", "The spins are turned slightly, with all the electrons free to relax, and the energy is mapped on E = −Σ J e·e over pairs of unit vectors, so a positive J favours parallel spins.", "The response is on a k-mesh of 16 points, with 812 empty bands and a smearing of 0.1 eV.", "The Curie–Weiss temperature is much rougher than an ordering temperature, and can have the wrong sign where couplings compete.", "With the same couplings, quantum spins S would have mean-field and Curie–Weiss temperatures (S + 1)/S times as large as these classical ones.", "The remaining notes are on the crystal's structure and ground state.", "Few compounds of Pa have been made, so a missing competing phase is likelier than usual.", "A partly filled 5f shell has several states in r²SCAN, and a calculation can end in one that is up to 0.1 eV per atom above the lowest, with another gap and another ranking of the magnetic orders.", "The ground state's moments on neptunium are the spins alone, without the orbital moments that spin–orbit coupling brings. The real moments on neptunium, and their order, may be quite different, or they may vanish.", "r²SCAN puts the filled 5f levels of neptunium too high and the empty ones too low, so the real gap may be much wider than r²SCAN's.", "r²SCAN+rVV10 can choose the wrong magnetic order, or give one to a crystal that really has none."], "caution": "Some of these results are doubtful; see the notes after them.", "structure": {"cell": {"a": 10.504}, "sites": [["Cs", "8c", 0.25, 0.25, 0.25], ["Pa", "6b", 0, 0.5, 0.5], ["Np", "2a", 0, 0, 0], ["S", "12d", 0.25, 0, 0.5], ["S", "12e", 0.249, 0, 0]], "relaxed_in": "r²SCAN+rVV10", "starting_structure": "a calculated one from the Alexandria database"}, "values": {"neel_temperature_K": null}, "ground_state": {"method": "r²SCAN+rVV10", "program": "dft", "energy_above_hull_meV_per_atom": 22, "magnetic_order": "antiferromagnetic", "kind_of_order_is_decided_in_this_method": false}, "notes_on_the_results": {"notes": ["Because of the f moments of Np, none of the figures below is given as a value.", "In this calculation it is an insulator, with a gap of 0.38 eV. That is judged on a k-mesh, between whose points so narrow a gap may close. Its spins are Np 2.01 μB, with what they induce around them. Its k-mesh is coarser than usual, since the response on the usual one is too large for what a run is given here, so the couplings are less well converged. Spin–orbit coupling is left out, and the functional describes the f moments of Np badly, so what follows may be far from the truth.", "The chief couplings in meV, each with the first atom's number of such neighbours and how their spins lie: Np–Np +0.02 (8 at 9.10 Å, 25% opposed), −1.53 (4 at 10.50 Å, half opposed), +0.13 (2 at 10.50 Å, parallel).", "All of one atom's couplings add up to: Np +0.50 meV. In such a sum each counts as positive where it favours this order. The model fades them out between 7 and 14 Å, and each sum is of the faded ones, though the chief couplings are given whole. Pairs that the crystal's symmetry relates have different couplings in this order, which no Heisenberg model on a rigid lattice would give. One cause may be that the order strains the cell, so that the pairs' lengths differ from those listed by up to 0.02 Å. The couplings are therefore averaged, and then add up to: Np −0.89 meV. In the model, parallel spins lie 0.94 meV per spin above this order, with the structure held.", "Cooled in UppASD, the model ends in a spiral or canted state, 1.9 meV per spin below this order. In that state the Np–Np pairs at 9.10 Å that are parallel in this order have a mean cosine of 0.00, and the Np–Np pairs at 10.50 Å that are parallel in this order have a mean cosine of −1.00. That is for the averaged couplings. With those that were calculated, a small turn lowers this order's energy markedly, so a canted state or another order may lie lower.", "In a classical Monte Carlo (UppASD) the cooled state orders at 8.1 K, against 10 K in mean field. That state isn't the collinear order that was calculated. Couplings from small turns may not hold so far from the calculated order, so they suggest only that turning some spins would lower it. The order's stiffness depends on distant couplings, which fade out of the model between 7 and 14 Å, so the Monte Carlo's figure is rough. The Curie–Weiss temperature is −11 K for these classical spins.", "In our tests this response put near neighbours' couplings up to about 4 meV too far in favour of the order that it started from. With couplings as weak as these, that can decide whether the order is stable, and raise its temperature and its magnons' energies and speeds.", "The remaining notes are on the crystal's structure and ground state.", "The magnetic order is undecided, since the states that were compared may fill their orbitals differently.", "In its magnetic order, a distortion shifts atoms by up to 0.03 Å, which is averaged out in the structure that is given."]}, "run_times": {"this_property": ["r²SCAN single point (80 atoms, 9 k-points, spin-polarised, light settings): 5.3 min on 16 vCPUs (Intel Xeon).", "r²SCAN single point with exchange couplings, out of memory, 2 runs (80 atoms, spin-polarised): 9 s (30 k-points) and 37 s (50 k-points) on 32 vCPUs (Intel Xeon).", "r²SCAN single point with exchange couplings (80 atoms, 16 k-points, spin-polarised): 36 min on 32 vCPUs (Intel Xeon).", "UppASD, classical Heisenberg Monte Carlo temperature scan with the model's ground state (4 spins and 28 couplings per cell, supercells of some thousands of spins): 23 s on 16 vCPUs (Intel Xeon).", "Together these used 21 vCPU-hours."]}}